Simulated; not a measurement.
{"material": "amorphous Fe₆₆Zr₁₇Ga₁₀Mo₇", "nominal_atomic_percent": {"Fe": 66.0, "Ga": 10.0, "Mo": 7.0, "Zr": 17.0}, "how_its_cells_were_made": "The learned potential PET-OMat-S 1.0 cooled 4 melts of about 100 atoms (starting temperature 1500 to 1700 K) at 12 to 14 K/ps, with its pressure corrected to DFT's, to 45% of their starting temperature, and then to 300 K in a few ps. VASP, in r²SCAN at one k-point, with collinear spin from a ferromagnetic start, then relaxed each glass's atoms and volume at 0 K. So fast a quench leaves more disorder than a real glass has, and the composition may really crystallise or unmix.", "cell": "Number 1 of 4. One cell's values scatter about the glass's.", "atoms_in_the_cell": {"Fe": 66, "Ga": 10, "Mo": 7, "Zr": 17}, "structure": {"method": "A learned potential's quench, relaxed in r²SCAN by VASP.", "cubic_cell_side_angstrom": 11.283, "positions_angstrom": {"Fe": [[1.66, 4.49, 8.78], [2.78, 6.15, 6.89], [1.04, 7.5, 5.83], [11.25, 8.21, 9.8], [8.24, 10.17, 11.15], [6.5, 4.0, 5.09], [7.8, 0.73, 9.49], [2.17, 5.54, 4.59], [6.27, 8.56, 0.01], [7.6, 1.24, 0.62], [4.17, 4.73, 8.5], [4.55, 5.12, 5.84], [0.68, 10.62, 9.73], [1.64, 6.42, 10.55], [8.6, 7.68, 5.24], [2.22, 11.09, 7.59], [5.8, 11.04, 10.71], [8.61, 3.15, 10.72], [3.05, 8.69, 7.04], [10.74, 5.73, 9.32], [7.26, 5.03, 10.93], [9.03, 5.32, 1.03], [3.78, 1.56, 0.12], [2.64, 3.83, 6.56], [3.97, 3.5, 4.32], [7.23, 9.55, 8.9], [0.42, 1.21, 2.85], [1.17, 7.08, 8.2], [8.07, 9.98, 4.31], [3.03, 4.02, 10.77], [11.05, 6.82, 0.64], [1.47, 1.82, 10.01], [1.06, 0.63, 5.37], [7.66, 1.11, 3.1], [1.21, 8.53, 0.93], [9.03, 9.42, 6.86], [10.1, 7.28, 7.37], [0.94, 7.65, 3.42], [6.77, 8.03, 3.59], [5.03, 7.0, 7.31], [6.48, 4.98, 7.58], [4.87, 5.56, 0.49], [5.13, 10.06, 3.65], [0.31, 9.51, 7.34], [5.5, 1.22, 1.9], [5.16, 5.53, 3.25], [3.77, 10.53, 5.56], [3.37, 2.35, 8.84], [10.54, 9.03, 4.97], [3.44, 6.82, 9.11], [4.33, 10.49, 1.23], [6.96, 6.59, 1.53], [9.59, 9.94, 9.17], [1.68, 9.65, 5.07], [2.82, 9.28, 2.72], [8.47, 5.09, 8.82], [10.51, 9.56, 0.31], [7.64, 7.27, 7.7], [2.21, 9.02, 9.18], [7.82, 0.04, 7.16], [8.82, 5.22, 6.3], [3.28, 11.06, 9.99], [10.49, 6.31, 4.79], [8.23, 5.63, 3.54], [10.46, 3.06, 6.35], [1.72, 2.37, 1.2]], "Ga": [[10.45, 3.16, 8.92], [3.35, 1.58, 5.97], [0.34, 5.19, 6.7], [5.19, 2.98, 7.05], [4.85, 9.01, 8.89], [10.96, 5.38, 2.62], [3.98, 3.41, 1.81], [8.67, 3.2, 4.6], [1.17, 2.11, 7.49], [4.91, 7.87, 2.14]], "Mo": [[0.42, 10.2, 2.89], [5.99, 6.54, 9.67], [1.71, 11.11, 0.73], [9.4, 10.95, 2.17], [6.58, 6.42, 5.41], [10.35, 0.63, 7.88], [6.86, 10.17, 1.88]], "Zr": [[9.71, 0.64, 5.11], [10.28, 0.99, 10.91], [0.22, 4.15, 0.04], [6.08, 1.12, 4.99], [2.5, 5.96, 1.9], [9.72, 2.68, 2.13], [6.2, 9.26, 6.16], [7.98, 2.62, 7.45], [3.56, 8.37, 11.25], [3.07, 0.84, 3.22], [9.31, 8.02, 2.44], [0.89, 3.28, 4.26], [6.78, 3.68, 2.11], [8.75, 7.49, 10.39], [5.18, 0.36, 8.0], [5.86, 2.95, 10.08], [3.8, 7.64, 4.69]]}}, "density": {"method": "The volume that VASP's r²SCAN gave after the learned potential's quench.", "known_error": "Against 31 measured amorphous metals it was 3% high on average, and its root-mean-square error in a change was 9%.", "g_per_cm3": 7.64}}